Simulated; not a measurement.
{"formula": "AgInS2", "space_group": "Pna2_1", "property": "point defect", "of": {"defect": "interstitial In"}, "method": {"name": "r²SCAN supercell at one k-point, searched from several starting structures in PBEsol, corrected for its size, and set against HSE06's band edges", "program": "VASP 6.6.1, with our DFT code for the band edges and the permittivity, and pydefect 0.10.1 for the correction", "known_error": "This sort of defect wasn't checked systematically, but donors' levels deeper than 0.1 eV were 0.4 eV from measured ones on average, and anion vacancies' 0.6 eV; formation energies were 0.5 eV off for Schottky and Frenkel pairs, nearly all in halides, and a like calculation of neutral oxygen vacancies was 0.8 eV off."}, "notes": ["Charges from +3 to +1 were calculated, in a supercell of 48 atoms whose images lie 9.8 Å apart. There, at one mean-value k-point, away from Γ, VASP relaxed 20 defect structures with PBEsol, and then, with r²SCAN, the best at each charge that the defect held. A relaxation stops, often at its first step in the second functional, once it is predicted to gain under 4 meV more in the first or 8 meV in the second, and that gain is counted. One that runs out of steps may have up to 50 meV left. The size correction (after Kumagai and Oba) uses a static permittivity of 9.1 to 9.7 by axis.", "Each charge's spin was chosen in PBEsol, at a k-point that splits degenerate levels, so a higher one may be the true one.", "The remaining notes are on the crystal's structure and ground state.", "r²SCAN puts Cu's and Ag's filled d levels too high, so such a compound's gap is typically 0.6 to 1.1 eV too narrow, and can close."], "caution": "Some of these results are doubtful; see the notes after them.", "values": {"host_band_gap_eV": 1.6, "stable_charges": null, "transition_levels": [{"charges": "+3/+2", "above_valence_band_eV": null, "below_conduction_band_eV": null}, {"charges": "+2/+1", "above_valence_band_eV": null, "below_conduction_band_eV": null}, {"charges": "+1/0", "above_valence_band_eV": 1.58, "below_conduction_band_eV": 0.02, "kind": "shallow donor"}], "formation_energy_with_fermi_level_at_valence_band_top_eV": {"+3": -0.8, "+2": null, "+1": 1.24, "0": 2.82}, "formation_energy_with_fermi_level_in_mid_gap_eV": null, "growth_for_these_energies": {"favours_the_defect": "most", "chemical_potentials_from_elements_at_0_K_eV": {"In": -0.94}, "in_equilibrium_with": ["elemental Ag", "solid AgIn₅S₈ from the Materials Project"]}, "opposite_growth": {"chemical_potentials_from_elements_at_0_K_eV": {"In": -2.06}, "in_equilibrium_with": ["solid AgS₂ (structure by analogy)"], "adds_to_formation_energy_eV": 1.12}, "unpaired_electrons": {"+3": 0, "+2": 1, "+1": 0}}, "structure": {"cell": {"a": 7.049, "b": 8.297, "c": 6.744}, "sites": [["Ag", "4a", 0.0883, 0.124, 0], ["In", "4a", 0.0771, 0.6258, -0.0046], ["S", "4a", 0.0719, 0.6217, 0.3637], ["S", "4a", 0.0892, 0.1285, 0.3786]], "relaxed_in": "r²SCAN", "starting_structure": "a measured one from the Crystallography Open Database"}, "ground_state": {"method": "r²SCAN", "program": "our DFT code", "energy_above_hull_meV_per_atom": 0, "magnetic_order": "none"}, "notes_on_the_results": {"notes": ["Aligned by the mean electrostatic potential, HSE06's valence-band top lies 0.47 eV below r²SCAN's, and its conduction-band bottom 0.18 eV above r²SCAN's, whose gap is 0.96 eV with the supercell's settings. Unless it is said below, a deep level stays put while those edges move, so its depth changes by that edge's shift.", "The charges' crossing (+3/+1) lies 1.02 eV above the valence-band top. The level (+1/0) is shallow: no supercell had that charge, and a hydrogen-like model with a calculated band mass of 0.16 free-electron masses binds it by roughly 0.024 eV.", "At a charge of +3, it has 4 S at 2.47 to 2.52 Å, and one Ag atom has moved 3.4 Å away from it. At a charge of +1, it has 3 Ag at 2.77 to 3.12 Å, 6 S at 2.77 to 3.23 Å and 2 In at 3.05 to 3.34 Å. At a charge of +2 the defect has the localised electron. 36% of its orbital is on one In, with 42% in all on four S nearby. The In's 4 bonds to S, of 2.47 to 2.52 Å, lengthen by between 0.17 and 0.20 Å.", "From its element at 0 K, whatever else that would form, it costs 0.94 eV less.", "The following capture's numbers are only for information, and aren't settled, since the energy of one of its two charges isn't. At a charge of +2 the defect can capture a hole from the valence-band top, which frees 0.98 eV. The atoms then move, and give 0.59 eV to phonons, so the emission peaks at 0.39 eV. Of that relaxation, 0.11 eV is the correction for the cell's size, mostly for the ions' polarisation beyond it. The motion and its forces are only those within the cell. By the forces that set off that motion, the phonons' mean energy is 29 meV, and so the Huang–Rhys factor is 20. That makes the band 0.31 eV wide at half its height in the cold, and 0.43 eV at 300 K. The two states' parabolas cross 0.07 eV up, which is the classical barrier to capture without light. Any error in HSE06's gap passes into these energies. Stiff modes rule the phonons' mean energy, so the Huang–Rhys factor is a lower bound. By these energies so much of what the capture frees goes to phonons that it would hardly give light, so its peak and width are only for information. In our tests in GaN, this method's emission peaks were 0.15 to 0.9 eV too low.", "No run was made at a charge of 0, so a deeper state there isn't ruled out. No run was made at a negative charge, since the search stops where PBEsol shows no level of the defect's own for more electrons, so such a state isn't ruled out. At charges of +3 and +1, seven of the structures began with this In exchanged with a nearby Ag. Low-lying results were relaxed at neighbouring charges too. The promising ones were relaxed with r²SCAN too, and were to count only where they lay over 0.05 eV below the best other structure. In VASP's runs with r²SCAN, those led to a lower structure than the rest of the search did, by 0.85 eV at +3. At +3 this In has taken the place of one Ag, and lies 0.06 Å from that site. So the defect is there really In on Ag's site, with an interstitial Ag 3.44 Å away. At +3 that Ag has 6 S at 2.66 to 3.07 Å, 2 Ag at 2.76 Å and 1 In at 2.98 Å. No barrier between the forms was calculated, so a higher one may persist, with other levels. With a shallow or a trapped carrier, the defect keeps the form that it has at the charge which binds that carrier. Not every stable charge has that form, and a level between two forms holds only in equilibrium, since the atoms have to change places. The distortions that might trap a carrier at +3 were sought only on the In and the atoms nearest it, which needn't include the displaced Ag. Once this In has the site of one Ag, and that atom lies about 4.4 Å away or more, the two are taken as separate defects, and aren't counted here. Those may together cost less.", "At a charge of +2 the electron is loosely trapped. In our tests such ones came out up to 1.1 eV deeper than in HSE06, so that charge's energy and levels aren't settled. That charge may be the lowest in mid-gap, so the energy there isn't settled.", "These numbers aren't settled, and are only for information. The charges that came out stable are +3, +2, +1 and 0. With the Fermi level at the valence-band top, the formation energy came out at 0.18 eV at a charge of +2. A localised carrier's energy is from an orbital of the distorted cell without it, and moves with its band edge from r²SCAN to HSE06. Counted from the valence-band top, the runs put the level (+3/+2) at 0.98 eV and the level (+2/+1) at 1.06 eV. In mid-gap the formation energy came out at 1.61 eV.", "With the Fermi level less than 0.27 eV above the valence-band top its energy is below zero, so it would form until it had pushed the Fermi level back.", "The size correction reaches 2.2 eV, so the energy at a charge of +3 is less sure. Only its likeliest places were calculated, so a lower one may have been missed. Only the nearest neighbours are listed, so longer bonds may be left out.", "Another form of this crystal is 1 meV per atom lower, so this one may be unstable to a distortion that this supercell can't hold."]}, "run_times": {"this_property": ["Our DFT code, r²SCAN single point (16 atoms, 36 k-points): 14 s on 4 vCPUs (AMD EPYC).", "Our DFT code, HSE06 single point (16 atoms, 54 k-points): 3.7 min on 16 vCPUs (AMD EPYC).", "Our DFT code, r²SCAN single point with band energies (16 atoms, 54 k-points, bands at 4 k-points): 22 s on 4 vCPUs (AMD EPYC).", "Our DFT code, r²SCAN DFPT Γ-point phonons, permittivity and Born charges with their ground state (16 atoms, 72 k-points, 294-point k-mesh for the density and further k-points of its own for the field's response): 3.9 min on 16 vCPUs (AMD EPYC).", "pydefect, finite-size charge corrections, 33 runs: 2 to 6 s each on 4 vCPUs, summing to 99 s.", "Its runs, timed or not, include those on the perfect crystal, and any on an element, but not those behind its hull of competing phases."]}}